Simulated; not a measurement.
{"material": "amorphous C₃₂Si₂₉N₂₆H₁₃ at 2.337 g/cm³", "nominal_atomic_percent": {"C": 32.0, "H": 13.0, "N": 26.0, "Si": 29.0}, "how_its_cells_were_made": "Learned potentials (NEPs) cooled 6 melts of about 108 atoms (starting temperature 3900 to 4000 K) at 8.5 to 140 K/ps, at the stated density. Of several coolings of each, the amorphous one of lowest energy was annealed by the learned potential PET-MAD. The amorphous ones were 6 from NEP89. VASP, in r²SCAN+rVV10 without spin, then relaxed each glass's atoms at 0 K. Springs hindered gas molecules from forming while it was hot. The density is an input. So fast a quench leaves far more dangling bonds than a real film has, and the composition may really crystallise or unmix.", "cell": "Number 1 of 6. One cell's values scatter about the glass's.", "atoms_in_the_cell": {"C": 35, "H": 14, "N": 28, "Si": 32}, "structure": {"method": "A learned potential's quench, last relaxed in r²SCAN+rVV10 by our DFT code.", "cubic_cell_side_angstrom": 10.703, "positions_angstrom": {"C": [[1.7, 0.21, 2.82], [4.94, 5.15, 10.37], [7.99, 0.29, 3.83], [8.45, 5.55, 5.35], [0.69, 5.98, 1.83], [7.55, 5.5, 1.48], [1.8, 2.03, 8.71], [7.93, 0.09, 6.98], [9.33, 4.48, 4.82], [8.94, 10.07, 3.72], [7.41, 5.78, 4.49], [9.23, 0.61, 7.47], [10.12, 8.0, 2.91], [0.42, 9.67, 4.68], [9.7, 5.47, 10.63], [5.12, 2.71, 0.19], [2.68, 10.47, 10.37], [4.01, 10.31, 10.69], [3.08, 2.06, 8.23], [9.99, 9.23, 3.74], [8.95, 3.9, 3.63], [0.37, 7.03, 2.96], [2.91, 9.68, 4.61], [0.03, 6.46, 10.11], [7.52, 0.6, 10.32], [8.87, 5.57, 1.13], [1.75, 10.07, 4.05], [6.86, 0.65, 0.81], [4.76, 5.59, 8.95], [10.21, 4.98, 1.41], [6.73, 7.12, 4.36], [1.77, 7.86, 0.48], [4.38, 3.87, 0.22], [0.91, 6.84, 0.54], [2.15, 5.24, 2.06]], "H": [[2.86, 9.03, 5.49], [4.76, 8.54, 3.08], [1.9, 4.51, 10.14], [2.37, 8.09, 1.36], [9.4, 7.95, 2.1], [0.06, 10.53, 5.25], [1.11, 7.05, 3.77], [0.69, 0.19, 2.4], [8.04, 9.7, 6.95], [0.6, 8.87, 5.41], [2.85, 6.04, 1.75], [2.34, 10.47, 2.06], [3.83, 1.43, 8.7], [7.51, 7.86, 4.13]], "N": [[9.14, 2.06, 1.6], [8.22, 2.97, 9.77], [6.02, 1.86, 8.13], [5.63, 1.66, 5.31], [0.71, 2.93, 3.45], [10.46, 0.81, 10.15], [6.54, 2.82, 2.92], [1.83, 2.38, 1.01], [6.19, 7.76, 10.2], [4.6, 6.95, 6.39], [3.43, 8.17, 8.85], [4.91, 0.53, 2.85], [3.11, 4.8, 5.25], [0.55, 9.11, 8.84], [5.94, 9.59, 8.56], [3.57, 2.84, 7.22], [3.55, 2.86, 3.32], [10.44, 4.13, 8.41], [5.78, 9.59, 5.28], [7.3, 7.68, 7.16], [9.78, 1.72, 7.12], [7.87, 5.31, 8.25], [10.08, 6.78, 7.58], [1.1, 3.25, 6.28], [5.68, 4.32, 6.46], [8.79, 8.88, 9.2], [2.16, 5.59, 7.67], [4.77, 5.53, 3.67]], "Si": [[9.96, 10.27, 9.0], [0.56, 5.65, 8.33], [9.0, 1.66, 10.62], [6.15, 4.82, 8.17], [10.06, 3.31, 2.35], [5.52, 6.9, 2.91], [6.84, 0.31, 5.39], [4.62, 9.88, 3.97], [6.76, 0.37, 8.51], [0.37, 2.68, 7.75], [4.84, 8.86, 9.69], [2.06, 2.05, 2.73], [5.28, 2.63, 6.73], [7.3, 4.45, 3.08], [5.11, 2.08, 3.65], [6.02, 7.93, 5.95], [0.13, 3.49, 4.95], [8.49, 6.37, 7.02], [2.55, 3.98, 0.64], [6.42, 2.99, 9.49], [7.15, 8.35, 8.82], [3.25, 4.6, 3.54], [7.66, 1.5, 2.37], [4.71, 5.45, 5.5], [2.5, 4.16, 6.67], [2.05, 8.88, 9.67], [3.7, 6.63, 8.01], [1.5, 1.27, 10.35], [6.06, 6.29, 0.52], [10.12, 7.81, 8.97], [8.96, 4.41, 9.24], [5.04, 0.85, 0.99]]}}, "density": {"method": "It's an input.", "g_per_cm3": 2.34}, "pressure": {"method": "The static pressure at that density, in r²SCAN+rVV10 by our DFT code.", "known_error": "It was within 1.5 GPa of VASP's in 19 films. It depends on the quench, and isn't a prediction of a deposited film's stress.", "gpa": -5.5}, "thermal_conductivity": {"method": "Calculated by the harmonic theory of Allen and Feldman, in r²SCAN+rVV10 without spin, by our plane-wave PAW DFT code. That relaxed the cell's atoms again at its volume, to 0.003 eV/Å, and found its force constants by perturbation theory, at 500 eV and the k-point (¼, ¼, ¼). They were interpolated to 4×4×4 wavevectors. The long-ranged forces of the Born charges are left out in this cell, where the filled and empty levels at that k-point, which may be a defect's, lie within 0.5 eV, and the levels there are smeared by 0.05 eV. A mode's diffusivity sums its couplings to the others by the heat flux, and we gave that sum's delta function a Gaussian's standard deviation of 1.9 meV, which is four spacings of the lower half of the modes. The modes have Bose–Einstein statistics, and the structure is frozen at every temperature. Anharmonicity, the long free paths of sound waves, any electrons' heat and a film's interfaces are left out.", "known_error": "It failed its check, and can read far too low. For 17 films of silicon nitride, silicon and carbon at room temperature, it gave a median 0.7 of the measured value, and 0.4 to 1.0 for eight in ten. It told them apart no better than one constant does. Hydrogenated silicon came out at a third of the measured value, and a bulk diamond-like carbon at under a tenth. Three carbon films read 0.8 to 1.5 at room temperature, and 0.4 to 0.9 at 100 K.", "cautions": ["Some of these results are doubtful; see the notes after them."], "at_300_k_w_per_m_k": 1.09, "along_x_y_and_z_at_300_k_w_per_m_k": [1.25, 1.02, 0.988], "by_temperature_w_per_m_k": {"100 K": 0.429, "150 K": 0.676, "200 K": 0.86, "250 K": 0.992, "300 K": 1.09, "400 K": 1.21, "500 K": 1.27, "600 K": 1.31}, "notes_on_the_results": {"cautions": ["In this cell, halving or doubling the Gaussian changes the value at 100 K by 19%."]}}, "run_times": ["r²SCAN+rVV10 relaxation, perturbation theory and Allen–Feldman sums in our DFT code (109 atoms): 449 s on 16 vCPUs (AMD EPYC)."]}